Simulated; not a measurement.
{"formula": "Tl3Cd2I7", "space_group": "Pbam", "property": "relaxed structure and formation energy", "method": {"name": "r²SCAN+rVV10", "program": "our DFT code"}, "notes": ["A learned potential took the relaxation's first steps, and DFT finished it. No distortion of lower symmetry was looked for, except any that an order of spins or orbitals brings, so the crystal may be unstable against one.", "The values with spin–orbit coupling rest on a further run, with no atom moved. All the others leave it out. In our tests on six compounds, our DFT code and VASP differed by 0.01 eV per atom on average in the coupling's effect on the formation energy.", "The hull is built from a list of measured and predicted phases of these elements, in the same method. Most of those were relaxed by a learned potential and then loosely by DFT, which in a few left the potential's cell as it was.", "Without spin–orbit coupling, which lowers free atoms of Tl, Pb, Bi and Po, the cohesive energy is too high.", "A label such as Tl1 counts that element's sites, in the structure's order.", "The formation energy is relative to hcp Tl, hcp Cd and solid I₂.", "Our list of phases has no other structure of this formula, so none was compared.", "Without spin–orbit coupling, the gap in r²SCAN+rVV10 of a halide of Tl or Pb is typically about 10% too narrow.", "With spin–orbit coupling a gap in r²SCAN+rVV10 is usually too narrow, so it needn't be nearer the real one than the gap without."], "caution": "Some of these results are doubtful; see the notes after them.", "structure": {"cell": {"a": 13.508, "b": 14.867, "c": 4.533}, "sites": [["Tl", "2a", 0, 0, 0], ["Tl", "4g", 0.1129, 0.3546, 0], ["Cd", "4h", 0.2253, 0.6051, 0.5], ["I", "2d", 0, 0.5, 0.5], ["I", "4g", 0.1513, 0.6989, 0], ["I", "4h", 0.075, 0.1802, 0.5], ["I", "4h", 0.2011, 0.9306, 0.5]], "relaxed_in": "r²SCAN+rVV10", "before_relaxation": {"source": "a calculated one from the Materials Project", "space_group": "Pbam", "cell": {"a": 14.072, "b": 15.164, "c": 4.541}, "sites": [["Tl", "2a", 0, 0, 0], ["Tl", "4g", 0.1077, 0.3634, 0], ["Cd", "4h", 0.2454, 0.6138, 0.5], ["I", "2d", 0, 0.5, 0.5], ["I", "4g", 0.1598, 0.6943, 0], ["I", "4h", 0.065, 0.1826, 0.5], ["I", "4h", 0.2041, 0.9365, 0.5]]}}, "values": {"formation_energy_eV_per_atom": -0.716, "energy_above_hull_meV_per_atom": 12, "cohesive_energy_eV_per_atom": 2.37, "band_gap_eV": 1.97, "gap_is_direct": false, "least_direct_gap_eV": 2.17, "density_g_per_cm3": 6.3, "volume_Å3_per_atom": 37.93, "magnetic_order": "none", "formation_energy_with_spin_orbit_eV_per_atom": -0.665, "band_gap_with_spin_orbit_eV": 1.87, "least_direct_gap_with_spin_orbit_eV": 2.05, "dimensions_of_bonding": 3, "is_polar": false, "nearest_neighbours_Å": {"Cd–I": 2.78, "Tl–I": 3.48}, "neighbours": {"Tl1": "8 I (4 at 3.65 and 4 at 3.69 Å) [TlI₈ cube]", "Tl2": "8 I at 3.48 to 3.94 Å", "Cd": "5 I (4 at 2.78 to 2.92 and 1 at 3.42 Å) [distorted CdI₅ trigonal bipyramid]", "I1": "2 Cd at 3.42 Å and 4 Tl at 3.48 Å", "I2": "2 Cd at 2.84 Å (106° apart) and 2 Tl at 3.66 and 3.94 Å", "I3 and I4": "1 Cd at 2.78 to 2.92 Å and 4 Tl at 3.48 to 3.69 Å"}, "lowest_mixture_of_other_formulas": [{"formula": "Tl4CdI6", "space_group": "P4/mnc", "share_of_atoms": 0.688, "formation_energy_eV_per_atom": -0.736, "structure_is_from": "the Materials Project"}, {"formula": "CdI2", "space_group": "P6_3mc", "share_of_atoms": 0.312, "formation_energy_eV_per_atom": -0.71, "structure_is_from": "the Materials Project"}], "energy_above_that_mixture_meV_per_atom": 12}, "notes_on_the_results": {"notes": ["Through its 8 I, Tl1 shares faces with 2 Tl, edges with 4 Tl and 4 Cd, and corners with 8 Tl. Through its 8 I, Tl2 shares faces with 2 Tl, edges with 3 Tl and 6 Cd, and corners with 8 Tl. Through its 5 I, Cd shares edges with 8 Tl, and corners with 3 Cd (Cd–I–Cd 106 to 180°).", "No moments survive from a start with parallel spins.", "The band gap is indirect, from the zone-boundary point k = (0.5, 0.5, 0) to Γ. The least direct gap lies at a point near k = (0, 0.11, 0). Here k is in the reciprocal axes of the conventional cell.", "Its band edges weren't searched for again with spin–orbit coupling, so its gap with that may be too wide."], "on_the_method": {"known_error": "On compounds with a large volume per atom in our tests, it missed measured formation enthalpies by 0.06 eV per atom and volumes by 1.7% on average. Its competing phases and elements may have used any of our builds. Put on one zero, their energies agreed within 0.13 meV per atom in nine of ten, but about one magnetic run in fifty ended in another state."}}, "run_times": {"relaxation_and_ground_state": ["Our DFT code, r²SCAN+rVV10 single point (24 atoms, 12 k-points, spin-polarised): 16 s on 16 vCPUs (AMD EPYC).", "Our DFT code, r²SCAN+rVV10 single point (24 atoms, 6 k-points): 17 s on 4 vCPUs (AMD EPYC).", "Our DFT code, r²SCAN+rVV10 relaxation, 2 runs (24 atoms): 23 s (60 k-points, 2 steps) and 37 s (12 k-points, 10 steps) on 16 vCPUs (AMD EPYC).", "Our DFT code, r²SCAN+rVV10 single point with band energies, 3 runs (24 atoms, 12 k-points): from 20 s (bands at 12 k-points) to 62 s (bands at 77 k-points) on 16 vCPUs (AMD EPYC), summing to 1.9 min.", "Our DFT code, r²SCAN+rVV10+SOC single point with band energies (24 atoms, 6 k-points, bands at 13 k-points): 42 s on 16 vCPUs (AMD EPYC).", "Together these used 62 vCPU-minutes."]}}